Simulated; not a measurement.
{"formula": "Ca4Cu3Zn2P5", "space_group": "P6_3/mmc", "property": "Bader charges", "method": {"name": "r²SCAN, with Bader's analysis of the density", "program": "our DFT code", "known_error": "In our tests on over 100 crystals, our DFT code's and VASP's mean charges of an element differed by 0.01 e in the median, and by about 0.3 e at most, in perchlorates, where our DFT code's match a calculation with all the electrons."}, "notes": ["A Bader charge is not an oxidation state: in a salt it's usually smaller, and in an alloy it also counts how the atoms share the space.", "Our own script averages the atoms' charges, and gives any maximum of the density on a bond between two like atoms of a non-metal or metalloid to those atoms."], "caution": "The crystal's structure or ground state is in some doubt; see the notes after the results.", "structure": {"cell": {"a": 4.013, "c": 37.248}, "sites": [["Ca", "4e", 0, 0, 0.0914], ["Ca", "4e", 0, 0, 0.1971], ["Cu", "2c", "1/3", "2/3", 0.25], ["Cu", "4f", "1/3", "2/3", 0.6438], ["Zn", "4f", "1/3", "2/3", 0.0244], ["P", "2d", "1/3", "2/3", 0.75], ["P", "4f", "1/3", "2/3", 0.1442], ["P", "4f", "1/3", "2/3", 0.5432]], "relaxed_in": "r²SCAN", "starting_structure": "a measured one from the Crystallography Open Database"}, "values": {"mean_charges_e": {"Ca": 1.44, "Cu": -0.08, "Zn": 0.63, "P": -1.36}, "mean_basin_volumes_Å3": {"Ca": 13.2, "Cu": 16.0, "Zn": 14.0, "P": 26.2}}, "ground_state": {"method": "r²SCAN", "program": "our DFT code", "energy_above_hull_meV_per_atom": 0, "magnetic_order": "none"}, "notes_on_the_results": {"notes": ["The remaining notes are on the crystal's structure and ground state.", "In r²SCAN, a gap as narrow as this crystal's is often half the real one, or less."]}, "run_times": {"this_property": ["Our DFT code, r²SCAN single point with Bader charges (28 atoms, 81 k-points): 57 s on 4 vCPUs (Intel Xeon)."]}}